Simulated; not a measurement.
{"material": "amorphous Hf₉₅Al₅ oxynitride with 50% N", "nominal_atomic_percent": {"Al": 1.94, "Hf": 36.82, "N": 30.62, "O": 30.62}, "how_its_cells_were_made": "The learned potential PET-MAD-S 1.6 cooled 6 melts of about 98 atoms (starting temperature 4400 to 4500 K) at 98 to 300 K/ps, with its pressure corrected to DFT's, to 45% of their starting temperature, and then to 300 K in a few ps. VASP, in r²SCAN+rVV10 without spin, then relaxed each glass's atoms and volume at 0 K. Springs kept the hot anions from pairing. So fast a quench leaves more disorder than a real glass has, and the composition may really crystallise or unmix.", "cell": "Number 6 of 6. One cell's values scatter about the glass's.", "atoms_in_the_cell": {"Al": 2, "Hf": 36, "N": 30, "O": 30}, "structure": {"method": "A learned potential's quench, last relaxed in r²SCAN+rVV10 by our DFT code.", "cubic_cell_side_angstrom": 10.785, "positions_angstrom": {"Al": [[7.56, 9.7, 6.23], [2.45, 3.71, 4.51]], "Hf": [[6.75, 7.11, 5.01], [7.69, 10.15, 3.1], [3.4, 3.39, 1.09], [5.63, 4.82, 10.58], [10.52, 8.91, 0.04], [8.08, 2.68, 0.44], [3.2, 7.42, 10.63], [2.11, 10.2, 7.87], [10.05, 5.26, 5.1], [1.78, 6.07, 2.14], [5.39, 4.17, 5.55], [3.13, 8.35, 5.28], [4.12, 0.64, 5.51], [0.19, 3.4, 2.02], [1.83, 9.23, 2.41], [8.14, 2.09, 5.48], [10.25, 8.62, 5.31], [0.66, 5.37, 9.59], [2.67, 5.32, 7.07], [10.35, 0.52, 2.45], [9.15, 7.62, 8.14], [0.93, 0.58, 5.14], [4.81, 9.37, 2.96], [3.23, 2.53, 8.27], [9.31, 5.89, 1.81], [0.09, 3.14, 7.17], [9.49, 0.37, 8.07], [7.88, 4.63, 7.87], [7.31, 10.48, 0.03], [0.8, 1.14, 10.31], [4.85, 8.43, 7.96], [6.45, 1.63, 8.36], [5.63, 1.85, 2.73], [7.23, 7.41, 10.64], [3.92, 10.69, 10.69], [6.91, 4.61, 2.81]], "N": [[2.63, 0.91, 9.43], [1.1, 4.38, 5.71], [9.11, 3.81, 6.14], [10.15, 1.27, 6.28], [9.85, 6.84, 6.3], [1.18, 9.32, 6.21], [8.81, 3.86, 2.01], [5.0, 8.02, 4.38], [3.1, 10.12, 4.03], [0.22, 10.14, 9.13], [2.27, 1.26, 6.6], [7.08, 1.21, 1.43], [5.53, 3.67, 1.55], [1.71, 3.92, 8.36], [0.14, 9.8, 3.69], [0.91, 10.49, 1.04], [7.73, 6.43, 8.93], [1.32, 7.74, 0.96], [7.1, 5.79, 0.99], [5.65, 10.69, 9.61], [6.67, 3.02, 4.18], [7.52, 0.59, 6.93], [7.0, 3.55, 9.55], [0.64, 1.96, 3.53], [0.25, 5.17, 0.79], [3.4, 5.57, 0.82], [3.67, 9.07, 1.23], [5.86, 0.12, 3.91], [3.97, 9.75, 6.75], [8.06, 8.87, 4.63]], "O": [[10.61, 7.28, 9.39], [9.03, 10.08, 1.38], [0.04, 5.45, 3.22], [8.19, 1.1, 9.63], [4.17, 3.32, 9.98], [8.69, 0.93, 3.79], [6.61, 8.37, 6.9], [3.9, 2.52, 4.49], [9.89, 4.62, 8.51], [2.0, 7.47, 3.69], [3.51, 5.01, 5.16], [9.08, 7.59, 0.83], [4.79, 1.57, 7.26], [6.65, 5.62, 6.44], [10.45, 1.99, 8.85], [9.21, 9.36, 6.95], [3.28, 9.05, 9.26], [6.78, 3.09, 6.89], [4.02, 1.34, 1.44], [5.21, 7.14, 9.9], [3.76, 7.13, 6.91], [2.23, 4.07, 2.76], [5.76, 5.56, 4.08], [2.31, 6.43, 8.98], [8.33, 6.09, 3.76], [10.0, 1.93, 0.83], [4.25, 4.18, 7.39], [1.58, 2.76, 0.56], [8.38, 9.07, 9.63], [6.55, 9.14, 1.52]]}}, "density": {"method": "The volume that VASP's r²SCAN+rVV10 gave after the learned potential's quench.", "known_error": "It was 4% from the measured density (root mean square) in 45 oxide glasses and dense films.", "g_per_cm3": 9.77}, "thermal_conductivity": {"method": "Calculated by the harmonic theory of Allen and Feldman, in r²SCAN+rVV10 without spin, by our plane-wave PAW DFT code. That relaxed the cell's atoms again at its volume, to 0.003 eV/Å, and found its force constants by perturbation theory, at 500 eV and Γ. They were interpolated to 4×4×4 wavevectors, with the long-ranged forces of the Born charges. A mode's diffusivity sums its couplings to the others by the heat flux, and we gave that sum's delta function a Gaussian's standard deviation of 1.2 meV, which is four spacings of the lower half of the modes. The modes have Bose–Einstein statistics, and the structure is frozen at every temperature. Anharmonicity, the long free paths of sound waves, any electrons' heat and a film's interfaces are left out.", "known_error": "It usually reads low, and it failed its check on films. For about 55 bulk oxide glasses at room temperature, it gave a median 0.8 of the measured value, and 0.65 to 1.1 for eight in ten. About a quarter of those were measured as diffusivities, which we multiplied by our own heat capacities. For 19 oxide and nitride films the median was 0.8 too, but that range was 0.5 to 1.6, and it predicted the changes between one laboratory's films no better than assuming none. In–Zn and In–Ga–Zn oxides read 0.45 to 0.75, and no oxide of Hf or Zr could be checked. Other temperatures are nearly unchecked, and the cold values can be much lower still, as Si₃N₄'s was at 100 K.", "cautions": ["Some of these results are doubtful; see the notes after them."], "at_300_k_w_per_m_k": 0.835, "along_x_y_and_z_at_300_k_w_per_m_k": [0.839, 0.84, 0.827], "by_temperature_w_per_m_k": {"100 K": 0.406, "150 K": 0.558, "200 K": 0.678, "250 K": 0.769, "300 K": 0.835, "400 K": 0.919, "500 K": 0.966, "600 K": 0.994}, "notes_on_the_results": {"cautions": ["In this cell, the Bragg reflections are near or over our limit for a glass, so there may be some crystalline order."]}}, "dielectric_response": {"method": "Perturbation theory in r²SCAN+rVV10 by our DFT code, on a shifted 2×2×2 mesh, with the ions' part from the harmonic modes at Γ. One soft mode can dominate that part in a cell.", "known_error": "These weren't themselves checked against measurements. In 356 oxide cells both constants were a median 2% above those of a method in VASP, whose static constant erred by about 25% against measured oxides. That one was 1.6 to 1.8 times too high for five of nine films with much La or Zr, and only 0.4 to 0.6 of the four highest measured constants, those of Nb₂O₅, SrTa₂O₆, LaLuO₃ and a bismuth borate.", "electronic_dielectric_constant": 5.98, "static_dielectric_constant": 26.5, "mean_born_charges_e": {"Al": 3.0, "Hf": 4.93, "N": -3.36, "O": -2.76}}, "notes_on_the_results": {"remarks": ["2 of the 6 melts showed Bragg peaks at first, and ended amorphous only when cooled again, faster."]}, "run_times": ["r²SCAN+rVV10 relaxation, perturbation theory with a field and Allen–Feldman sums in our DFT code (98 atoms): 922 s on 16 vCPUs (AMD EPYC)."]}